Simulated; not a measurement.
{"formula": "MoRh2Ir", "space_group": "Ama2", "property": "electric field gradients and quadrupole couplings", "method": {"name": "r²SCAN", "program": "dft", "known_error": "These runs use's own PAW data, which differ from the ground state's."}, "notes": ["The gradients are for atoms at rest. Vzz is the tensor's principal value of largest size. A coupling is the size of eQVzz/h, for the isotope's tabulated quadrupole moment Q (Stone, IAEA, INDC(NDS)-0833, 2021). A site's number counts its element's sites in the structure's order.", "Spin–orbit coupling is left out, which can move the gradients at and beside Ir. In our tests it moved some heavy elements' by next to nothing, and Bi's in Bi₂Se₃ by over half."], "caution": "Some of these results are doubtful; see the notes after them.", "structure": {"cell": {"a": 4.357, "b": 9.467, "c": 5.479}, "sites": [["Mo", "4b", 0.25, 0.1661, 0], ["Rh", "4b", 0.25, 0.1663, 0.5014], ["Rh", "4b", 0.25, 0.4158, 0.2518], ["Ir", "4b", 0.25, 0.4165, 0.7529]], "relaxed_in": "r²SCAN", "starting_structure": "a calculated one from the Open Quantum Materials Database"}, "values": {"sites": {"Mo": {"Vzz_1e21_V_per_m2": 2.69, "asymmetry": 0.85, "isotope": "95Mo", "quadrupole_coupling_size_MHz": 1.43, "highest_NQR_line_MHz": 0.388}, "Rh1": {"Vzz_1e21_V_per_m2": 1.58, "asymmetry": 0.41}, "Rh2": {"Vzz_1e21_V_per_m2": 1.24, "asymmetry": 0.05}, "Ir": {"Vzz_1e21_V_per_m2": -5.49, "asymmetry": 0.31, "Vzz_axis": "along a", "isotope": "191Ir", "quadrupole_coupling_size_MHz": 108, "highest_NQR_line_MHz": 55.0}}}, "ground_state": {"method": "r²SCAN", "program": "dft", "energy_above_hull_meV_per_atom": 0, "magnetic_order": "none"}, "notes_on_the_results": {"notes": ["By Löwdin's projections in the DFT code, Ir's d orbitals hold 7.84 electrons, and dxy + dx²−y² − (dxz + dyz)/2 − dz² is +0.04, with z along the axis of Vzz. These counts move charge from anions to cations, so they compare only between sites with like neighbours, and to about 0.03 electron. A positive imbalance makes Vzz more positive, but uneven p orbitals, which aren't counted, often outweigh it.", "The gradient at Ir is less sure than the known error says.", "At Mo, Rh1 and Rh2, a coarser mesh of k-points may change the gradient by up to a quarter, or by 0.04 × 10²¹ V/m² where it is small.", "Where the asymmetry is near 1, Vzz's sign and axis say little."]}, "run_times": {"this_property": ["r²SCAN single point with electric field gradients (8 atoms, 3,744 k-points): 2.8 min on 4 vCPUs (Intel Xeon).", "r²SCAN single point with electric field gradients on a coarser k-mesh as a check (8 atoms, 1,728 k-points): 52 s on 4 vCPUs (Intel Xeon).", "r²SCAN single point (8 atoms, 864 k-points): 59 s on 4 vCPUs (AMD EPYC).", "Together these used 19 vCPU-minutes."]}}